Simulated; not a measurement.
{"formula": "La3TaO7", "space_group": "P-1", "property": "Bader charges", "method": {"name": "r²SCAN, with Bader's analysis of the density", "program": "our DFT code", "known_error": "In our tests on over 100 crystals, our DFT code's and VASP's mean charges of an element differed by 0.01 e in the median, and by about 0.3 e at most, in perchlorates, where our DFT code's match a calculation with all the electrons."}, "notes": ["A Bader charge is not an oxidation state: in a salt it's usually smaller, and in an alloy it also counts how the atoms share the space.", "Our own script averages the atoms' charges, and gives any maximum of the density on a bond between two like atoms of a non-metal or metalloid to those atoms.", "The values leave out spin–orbit coupling.", "The remaining notes are on the crystal's structure and ground state.", "In a wide-gap oxide of Ti, V, Nb, Ta, Mo or W, the gap in r²SCAN is typically 0 to 15% below the measured edge of absorption, by our tests."], "structure": {"cell": {"a": 6.676, "b": 6.736, "c": 7.867, "alpha": 73.07, "beta": 89.94, "gamma": 83.23}, "sites": [["La", "2i", 0.2541, 0.4673, 0.3861], ["La", "2i", 0.2564, 0.4738, 0.8802], ["La", "2i", 0.4563, 0.9923, 0.2507], ["Ta", "1a", 0, 0, 0], ["Ta", "1b", 0, 0, 0.5], ["O", "2i", 0.0602, 0.9839, 0.2545], ["O", "2i", 0.0785, 0.6875, 0.0667], ["O", "2i", 0.079, 0.6864, 0.5893], ["O", "2i", 0.2804, 0.0662, 0.9556], ["O", "2i", 0.2797, 0.068, 0.5109], ["O", "2i", 0.4377, 0.3534, 0.1622], ["O", "2i", 0.4496, 0.3666, 0.6586]], "relaxed_in": "r²SCAN", "starting_structure": "a guess, made by putting other elements into another crystal's structure, and relaxing or resizing it with learned potentials"}, "values": {"mean_charges_e": {"La": 2.15, "Ta": 3.02, "O": -1.35}, "mean_basin_volumes_Å3": {"La": 18.7, "Ta": 9.2, "O": 14.7}}, "ground_state": {"method": "r²SCAN", "program": "our DFT code", "energy_above_hull_meV_per_atom": 9, "magnetic_order": "none"}, "notes_on_the_results": {"notes": ["The remaining notes are on the crystal's structure and ground state.", "The crystal lies 9 meV per atom above another structure of this formula, one from the Materials Project in space group Cmcm."]}, "run_times": {"this_property": ["Our DFT code, r²SCAN single point with Bader charges (22 atoms, 120 k-points): 17 s on 16 vCPUs (AMD EPYC)."]}}